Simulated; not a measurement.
{"fragment": "SiCl3I", "formula": "SiCl3I", "face": "tetragonal MoSi₂(110)", "about": "Part of a network of reactions for the thermal atomic layer deposition of MoSi2 on itself. The slab was cut from the crystal at rev-vdW-DF2's lattice (a = 3.215, c = 7.867 Å), and is 6.8 Å thick, with its lowest 50% of atoms held and Mo and Si outermost. In rev-vdW-DF2 its surface energy is 8% above that of the lowest face that was tried, (112), at chemical potentials midway between those of the film's equilibria with its two neighbouring solids. In rev-vdW-DF2's tests of this slab with Cl, CO and an adatom, a finer k-mesh than the energies' moved an energy of adsorption by up to 0.005 eV (0.2%), a wider cell (where the site was the same) by 0.007 eV (0.3%), and more held layers by 0.04 eV (2.1%), where the percentages are of those energies' mean size. The film is taken to be this form of the crystal, though it may grow in another, or be amorphous.", "method": "Plane-wave PAW DFT. rev-vdW-DF2 made the structures and vibrations, from starts that learned potentials proposed, and r²SCAN+rVV10, optB88-vdW and RPBE are single points on those structures. optB88-vdW is close kin to rev-vdW-DF2, so their agreement shows little, and RPBE has no dispersion, so it binds large fragments too weakly. A star marks what is adsorbed. Each fragment is alone in its cell on a clean face, where a film that grows is crowded and rough. Energies are electronic, with no zero-point energy unless they say so. The slab is Mo28Si56, with its lowest 42 atoms held, in a cell of 1.25 nm² by 25 Å, with a dipole correction. Its k-mesh is 2×2 shifted for structures and 3×3 for energies, which are extrapolated from a Gaussian smearing of 0.2 eV. Each energy had a search for lower electronic states. rev-vdW-DF2's also tested for a magnet, and the other methods have spin only where it found one. Free molecules and solids were relaxed in rev-vdW-DF2 too, in cells and meshes of their own, and each method has one cutoff for them and the slab. Atoms count as bonded within 1.22 times the sum of their covalent radii plus 0.1 Å, and hollows of different stacking aren't told apart. Wavenumbers are with the slab held still, so by the reduced mass the stretch of a bond to one of its atoms is too low, by up to about half where that atom is much the lighter.", "search": "The learned potential PET-MAD relaxed 112 starts, which were made by bringing the free molecule down onto the face, and as that could put its centre on the slab, 72 more that were docked. It then tried 96 changes to the lowest. Another learned potential relaxed 144 more starts. DFT relaxed 2 of the proposed structures.", "known_errors": ["Against 9 binding energies of H, O and small molecules on Ru, Rh and Ir, derived from measurements, the mean absolute error was 0.33 eV (29% of the mean size) in rev-vdW-DF2, 0.49 (43%) in r²SCAN+rVV10, 0.33 (29%) in optB88-vdW and 0.29 (25%) in RPBE. In rev-vdW-DF2, all of them were too strong. RPBE's error is mostly that of NH₃ and two alkanes, which it binds too weakly or not at all. In rev-vdW-DF2, 7 differences between them of over 0.2 eV (0.61 on average) were 25% off, and 100% had the right sign. So rev-vdW-DF2 missed our pass mark (0.2 eV and 25%, with differences under 50% off and 85% right in sign). Trends between faces are barely tested. No measured case had a halogen, a precursor or a large ligand, or was on Mo or a compound.", "A random 75 early fragments were searched again, about three times as hard and from another seed. In rev-vdW-DF2 that found a state over 0.1 eV lower (3% of a mean formation energy) in 6 of them, by at most 0.8 eV. The larger ones among them had had about 50 to 65 starts on PET-MAD, where later ones have 112."], "adsorption_energy_eV": {"reaction": "SiCl3I(g) → SiCl3I*", "rev-vdW-DF2": -2.3, "r²SCAN+rVV10": -2.12, "optB88-vdW": -2.32, "RPBE": -0.76, "range": "1.56 eV, 83% of their mean size (0.20 eV without RPBE)", "signs": "agree"}, "formation_energy_eV": {"reaction": "3 HCl(g) + SiH4(g) + HI(g) → SiCl3I* + 4 H2(g)", "rev-vdW-DF2": -5.3, "r²SCAN+rVV10": -5.26, "optB88-vdW": -5.41, "RPBE": -3.37, "range": "2.04 eV, 42% of their mean size (0.15 eV without RPBE)", "signs": "agree"}, "desorption": {"about": "Whole, by detailed balance with an ideal gas, assuming that every collision sticks with no barrier, on 15 sites a nm². It may react sooner. The adsorbate's atoms vibrate harmonically on a rigid slab, with imaginary modes and those under 50 cm⁻¹ raised to that, which understates the entropy of what is loosely bound.", "°C": [200, 300, 400], "rev-vdW-DF2_zero_point_change_on_adsorbing_eV": -0.02, "free_energy_of_adsorption_at_10_Pa_eV": {"rev-vdW-DF2": [-1.02, -0.77, -0.52], "r²SCAN+rVV10": [-0.85, -0.59, -0.34], "optB88-vdW": [-1.04, -0.79, -0.54], "RPBE": [0.52, 0.77, 1.02]}, "log10_rate_constant_per_s": {"rev-vdW-DF2": [-7.2, -3.1, -0.3], "r²SCAN+rVV10": [-5.3, -1.6, 1.1], "optB88-vdW": [-7.4, -3.3, -0.4], "RPBE": [9.2, 10.5, 11.3], "range": [16.6, 13.8, 11.7], "range_without_RPBE": [2.1, 1.7, 1.5]}}, "in_rev-vdW-DF2": {"bonded": "Si to 1 Si; Cl to 1 Mo (×2); I to 1 Mo", "bonds_to_the_slab_Å": {"Si2–Si(s)": [2.5], "Cl3–Mo(s)": [2.54], "Cl4–Mo(s)": [2.54], "I5–Mo(s)": [2.85]}, "own_bonds_Å": {"Cl1–Si2": 2.11, "Si2–Cl3": 2.35, "Si2–Cl4": 2.36, "Si2–I5": 2.75}, "bader_charge_e": -0.83, "bader_charges_e": {"Cl1": -0.71, "Si2": 1.46, "Cl3": -0.62, "Cl4": -0.62, "I5": -0.34}, "work_function_eV": {"clean": 4.45, "with_it": 5.04}, "d_band_centre_of_the_bonded_atoms_when_clean_eV": -0.11, "largest_move_of_a_slab_atom_Å": 0.17, "wavenumbers_cm-1": "32 50 52 61 83 95 111 144 158 187 206 226 264 278 489", "poses_and_their_eV_above_it_on_the_structures_mesh": [["Si to 1 Si; Cl to 1 Mo (×2); I to 1 Mo", 0.0], ["Cl to 1 Mo (×3); Si to 1 Si", 0.37]], "structure_Å": "Cl1 0.00 0.00 4.75; Si2 -0.26 0.06 2.66; Cl3 1.14 1.94 2.49; Cl4 0.35 -2.21 2.48; I5 -2.96 0.57 2.80; Si(s) -0.44 0.09 0.17; Mo(s) 1.28 2.09 -0.05; Mo(s) 0.41 -2.42 -0.05; Mo(s) -3.05 0.59 -0.05"}, "run_times": ["a search for a fragment's poses with the learned potential PET-MAD (89 atoms): 793 s on 16 vCPUs (AMD EPYC).", "relaxations with a learned potential, and not DFT (89 atoms): 24 s on one shared H100.", "rev-vdW-DF2 relaxation of a slab, 3 runs (84 to 89 atoms): 23 to 113 s each on 16 vCPUs (AMD EPYC, Intel Xeon).", "rev-vdW-DF2 single point on a slab, with a search for lower electronic states, 3 runs (84 to 89 atoms): 23 to 382 s each on 16 vCPUs (AMD EPYC, Intel Xeon).", "r²SCAN+rVV10 single point on a slab, with a search for lower electronic states, 2 runs (84 to 89 atoms): 89 to 286 s each on 16 vCPUs (AMD EPYC, Intel Xeon).", "optB88-vdW single point on a slab, with a search for lower electronic states, 2 runs (84 to 89 atoms): 34 to 72 s each on 16 vCPUs (AMD EPYC, Intel Xeon).", "RPBE single point on a slab, with a search for lower electronic states, 2 runs (84 to 89 atoms): 37 to 39 s each on 16 vCPUs (AMD EPYC).", "rev-vdW-DF2 force constants of an adsorbate by finite differences in the DFT code (89 atoms): 1,195 s on 16 vCPUs (Intel Xeon)."]}